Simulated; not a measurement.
{"formula": "Mn4N", "space_group": "Pm-3m", "property": "plasma frequency and Fermi velocity", "method": {"name": "r²SCAN", "program": "The DFT code and BoltzTraP2 26.3.1", "known_error": "In our tests on 28 metals, its plasma frequencies missed the measured ones by 13% in the median and were mostly too high, most of all in the magnets Fe and FeSn, at 1.7 and 2.6 times the measured."}, "notes": ["BoltzTraP2 interpolated the bands from 140 irreducible k-points. The sums over the Fermi surface are at 300 K, without spin–orbit coupling. The plasma frequency is Drude's, unscreened. All electrons are taken to have one mean free path λ, which isn't calculated. Correlations that make electrons heavier are left out.", "These are the figures of the magnetic order that is given, and can change much with that order.", "The remaining notes are on the crystal's structure and ground state.", "r²SCAN can give a metal moments that are too large, or that the real one lacks, and can choose the wrong order.", "r²SCAN's large moments on Mn made several metals' volumes over 5% too large in our tests."], "caution": "The crystal's structure or ground state is in some doubt; see the notes after the results.", "structure": {"cell": {"a": 3.973}, "sites": [["Mn", "1a", 0, 0, 0], ["Mn", "3c", 0, 0.5, 0.5], ["N", "1b", 0.5, 0.5, 0.5]], "relaxed_in": "r²SCAN", "starting_structure": "a calculated one from the Materials Project"}, "values": {"plasma_frequency_eV": 3.24, "rms_fermi_velocity_1e5_m_per_s": 3.36, "resistivity_times_mean_free_path_1e-16_ohm_m2": 16.7, "spin_polarisation_of_current_percent": 14}, "ground_state": {"method": "r²SCAN", "program": "dft", "energy_above_hull_meV_per_atom": 0, "magnetic_order": "ferrimagnetic"}, "notes_on_the_results": {"notes": ["The mean plasma frequency is 2.45 eV for the majority spin and 2.13 eV for the minority spin, which add in squares. In these sums the two spins have 0.18 and 0.26 states per eV and atom, with root-mean-square velocities of 3.97 and 2.87 × 10⁵ m/s. With one relaxation time, the current's spin polarisation is 14%, in favour of the majority spin.", "The remaining notes are on the crystal's structure and ground state.", "Learned potentials relaxed some other structures of this formula and put them higher, and DFT didn't calculate them, so one may still be lower."]}, "run_times": {"this_property": ["r²SCAN single point with band energies, 2 runs (5 atoms, 2,048 k-points, spin-polarised): 37 s (bands at 60 k-points) and 44 s (bands at 140 k-points) on 4 vCPUs (Intel Xeon).", "r²SCAN single point with band energies (5 atoms, 2,048 k-points, bands at 320 k-points, spin-polarised): 13 s on 16 vCPUs (AMD EPYC).", "BoltzTraP2, band interpolation and Boltzmann transport, 2 runs (5 atoms): 6 s (5 bands, 60 irreducible k-points) and 6 s (6 bands, 140 irreducible k-points) on 4 vCPUs (AMD EPYC).", "Together these used 9.7 vCPU-minutes."]}}